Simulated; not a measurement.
{"material": "HfMoP", "space_group": "P-62m (189)", "method": "Plane-wave PAW DFT in our DFT code, on a perfect, fully ordered crystal, which may really be disordered, or stable only at another pressure or temperature. The main method, r²SCAN, relaxed it at 0 K within its space group, and searched its primitive cell for a lower electronic or magnetic state. Its Fermi surface is in r²SCAN, PBEsol, LAK (the meta-GGA of Lebeda, Aschebrock and Kümmel), HSE06 and r²SCAN with spin–orbit coupling, all from that structure and any moments, with no further search. Spin–orbit coupling is left out unless it's named. The interpolated bands were cut into sheets at a row of energies, for a thermal mean at 295 K, and Chambers's formula was summed over the electrons' semiclassical orbits on them, without magnetic breakdown. Except in any section on phonons, the scattering isn't calculated. Every state is assumed to have either the same mean free path λ or the same relaxation time, whose size then cancels from the weak-field Hall coefficient. In r²SCAN with spin–orbit coupling the sheets are the program's coarser ones, since the run with the usual ones failed. The Hall tensors for assumed scattering in r²SCAN with spin–orbit coupling, at 295 K, and any bands' parts of them, come instead from further runs, in which our own code summed the weak-field limit of Chambers's formula over the sheets' triangles, with no orbits. Those sheets were cut at the usual accuracy.", "definitions": "The Hall tensor R is that of E = (R B) × J, and is negative for electrons. Its mean is a third of its trace. The Hall density is 1/|eR|, from that mean, and counts the carriers only for a single round pocket. ρλ is the resistivity times an equal path, and its mean is that of the mean conductivity. The Hall mobility is the size of the mean R over the mean resistivity, so in an anisotropic metal it mixes directions. It's left out where the anisotropy is extreme, or puts it above the mobility for every choice of axes. The ballistic conductance is per area of the named plane. x lies along a, y in the plane of a and b, and z at right angles to both.", "tests": "Our tests, as shares of a Hall tensor's largest component (or of 0.5e-10 m³/C, if that is more), for assumed scattering: in the main method, finer meshes and sheets moved about 4,000 metals' tensors at 0 K by a median 0.3%, about one in 100 by over 10%, and the worst by 56%. Our own sum over the triangles stands in for the orbits where the usual sheets failed, where ρλ differs over tenfold between directions, or where the tensors at 0 and 295 K lie very far apart. In PBEsol, VASP with BoltzTraP2 repeated 131 cells of up to 8 atoms within a median 2.5% for equal paths and 5% for equal times, though a tenth were over about 20% off, and the worst 73%. The finer settings moved the mean transverse magnetoresistance at 100 T nm by a median 0.3% of itself and up to 20%, where it's over 0.001%. HSE06's k-mesh is twice as coarse as the others', and neither it nor the phonons' meshes were tested.", "lab_check": "Our Hall coefficients missed their lab check, which was fixed beforehand for equal paths. In 15 nonmagnetic compounds at room temperature, two of them silicides and none an aluminide, the main method's differed from the measured ones by a median 59%, with one sign wrong, and 5 of 14 elements' signs were wrong too. For equal times the compounds' differed by 57%, with no sign wrong. With the phonons' own scattering they differed by 39%, with no sign wrong, in the 14 that gave a value. Most of the measurements are of films or were read off figures, and three doubtful ones were left out. Other studies of three of our worst misses, which we looked for only afterwards, differ from those used by up to tenfold and lie nearer to ours, so these figures may overstate our errors up to twofold.", "series": ["Crystals in P-62m with 3 Mo, 1+2 P and 3 X in the primitive cell: Hall coefficients", "Crystals in P-62m with 3 Hf, 1+2 P and 3 X in the primitive cell: Hall coefficients"], "doubts": ["Some of these results are doubtful; see the notes after them."], "with_the_phonons'_scattering": "Its phonons weren't calculated, so its stability is unchecked too.", "Hall_coefficient_at_295_K_for_assumed_scattering_1e-10_m3_C": {"r²SCAN": {"equal_mean_free_paths": {"field along a": 6.27, "field along c": -6.53, "mean": 2.0}, "equal_relaxation_times": {"field along a": 1.57, "field along c": -9.79, "mean": -2.22}}, "PBEsol": {"equal_mean_free_paths": {"field along a": 6.77, "field along c": -1.29, "mean": 4.09}, "equal_relaxation_times": {"field along a": 1.64, "field along c": -7.27, "mean": -1.33}}, "LAK": {"equal_mean_free_paths": {"field along a": 5.28, "field along c": -7.55, "mean": 1.0}, "equal_relaxation_times": {"field along a": 1.99, "field along c": -10.4, "mean": -2.15}}, "HSE06": {"equal_mean_free_paths": {"field along a": 5.17, "field along c": -7.15, "mean": 1.06}, "equal_relaxation_times": {"field along a": 2.85, "field along c": -11.0, "mean": -1.76}}, "r²SCAN with spin–orbit coupling": {"equal_mean_free_paths": {"field along a": 6.71, "field along c": -4.34, "mean": 3.03}, "equal_relaxation_times": {"field along a": 2.06, "field along c": -6.96, "mean": -0.944}}}, "its_mean_for_equal_paths": {"sign": "All 5 methods with a value have it positive, though they share that assumption.", "range_across_methods_1e-10_m3_C": 3.09, "as_percent_of_their_mean_size": 140.0, "equal_times_give_the_opposite_sign_in": ["r²SCAN", "PBEsol", "LAK", "HSE06", "r²SCAN with spin–orbit coupling"]}, "by_band_in_r²SCAN_for_equal_paths": {"about": "The bands near the Fermi level, upwards in energy, but for those with next to no part. Two that a screw axis sticks together on a face of the zone count as one.", "bands": [{"percent_of_the_conductivity": 0.5, "part_of_the_mean_Hall_coefficient_1e-10_m3_C": 0.626}, {"percent_of_the_conductivity": 57.0, "part_of_the_mean_Hall_coefficient_1e-10_m3_C": 5.86}, {"percent_of_the_conductivity": 42.5, "part_of_the_mean_Hall_coefficient_1e-10_m3_C": -4.48}]}, "magnetoresistance": {"about": "The rise of the resistivity in a field, in % and to no finer than 0.001, for equal paths. It depends only on the field times the path. A mean is over fields and currents along x, y and z. These values have no lab check.", "transverse_mean": {"r²SCAN": {"100 T nm": 3.1, "1000 T nm": 72.0}, "PBEsol": {"100 T nm": 3.5, "1000 T nm": 74.0}, "LAK": {"100 T nm": 2.9, "1000 T nm": 71.0}, "HSE06": {"100 T nm": 2.7, "1000 T nm": 71.0}, "r²SCAN with spin–orbit coupling": {"100 T nm": 2.6, "1000 T nm": 67.0}}, "longitudinal_mean": {"r²SCAN": {"100 T nm": 1.9, "1000 T nm": 35.0}, "PBEsol": {"100 T nm": 1.9, "1000 T nm": 33.0}, "LAK": {"100 T nm": 1.9, "1000 T nm": 36.0}, "HSE06": {"100 T nm": 1.8, "1000 T nm": 37.0}, "r²SCAN with spin–orbit coupling": {"100 T nm": 1.6, "1000 T nm": 32.0}}, "in_r²SCAN_at_100_T_nm": {"field along x": {"current along x": 2.5, "current along y": 4.6, "current along z": 1.5}, "field along y": {"current along x": 4.6, "current along y": 2.5, "current along z": 1.5}, "field along z": {"current along x": 3.1, "current along y": 3.1, "current along z": 0.78}}}, "Fermi_surface": {"r²SCAN": {"rho_lambda_1e-16_ohm_m2": {"along a": 39.8, "along c": 16.8, "mean": 27.3}, "mean_speed_1e5_m_s": 3.73, "ballistic_conductance_1e15_S_m2": {"(0001)": 0.373, "(10-10)": 0.219, "(11-20)": 0.219, "(10-11)": 0.344}}, "PBEsol": {"rho_lambda_1e-16_ohm_m2": {"along a": 39.2, "along c": 17.1, "mean": 27.4}, "mean_speed_1e5_m_s": 3.38, "ballistic_conductance_1e15_S_m2": {"(0001)": 0.365, "(10-10)": 0.219, "(11-20)": 0.22, "(10-11)": 0.34}}, "LAK": {"rho_lambda_1e-16_ohm_m2": {"along a": 40.0, "along c": 16.3, "mean": 26.9}, "mean_speed_1e5_m_s": 3.9, "ballistic_conductance_1e15_S_m2": {"(0001)": 0.384, "(10-10)": 0.221, "(11-20)": 0.221, "(10-11)": 0.351}}, "HSE06": {"rho_lambda_1e-16_ohm_m2": {"along a": 42.7, "along c": 15.7, "mean": 27.1}, "mean_speed_1e5_m_s": 4.44, "ballistic_conductance_1e15_S_m2": {"(0001)": 0.395, "(10-10)": 0.211, "(11-20)": 0.212, "(10-11)": 0.357}}, "r²SCAN with spin–orbit coupling": {"rho_lambda_1e-16_ohm_m2": {"along a": 44.9, "along c": 16.9, "mean": 28.9}, "mean_speed_1e5_m_s": 3.53, "ballistic_conductance_1e15_S_m2": {"(0001)": 0.364, "(10-10)": 0.198, "(11-20)": 0.199, "(10-11)": 0.332}}}, "at_0_K": {"Hall_coefficient_1e-10_m3_C": {"r²SCAN": {"equal_mean_free_paths": {"field along a": 4.97, "field along c": -11.1, "mean": -0.395}, "equal_relaxation_times": {"field along a": 2.74, "field along c": -11.0, "mean": -1.84}}}, "largest_change_of_a_component_with_finer_meshes_and_sheets_in_r²SCAN": {"equal_mean_free_paths": {"1e-10_m3_C": 0.012, "percent_of_the_largest_component": 0.1}, "equal_relaxation_times": {"1e-10_m3_C": 0.014, "percent_of_the_largest_component": 0.1}}}, "copper_calculated_likewise": {"Hall_coefficient_at_295_K_1e-10_m3_C": {"with_the_phonons'_scattering": {"r²SCAN": -0.399, "PBEsol": -0.389, "RPBE": -0.477}, "equal_mean_free_paths": {"r²SCAN": -0.357, "PBEsol": -0.358, "LAK": -0.35, "HSE06": -0.375}, "equal_relaxation_times": {"r²SCAN": -0.452, "PBEsol": -0.453, "LAK": -0.444, "HSE06": -0.472}}, "transverse_magnetoresistance_at_100_T_nm_percent": {"r²SCAN": 0.027, "PBEsol": 0.027, "LAK": 0.027, "HSE06": 0.028}}, "structure_in_r²SCAN": {"conventional_cell": {"lengths_A": [6.9023, 6.9023, 3.4052], "angles_deg": [90.0, 90.0, 120.0]}, "primitive_vectors_A": [[6.9023, 0.0, 0.0], [-3.4512, 5.9776, 0.0], [0.0, 0.0, 3.4052]], "fractional_sites": [["Hf", 0.4029, 0.0, 0.0], ["Hf", 0.0, 0.4029, 0.0], ["Hf", 0.5971, 0.5971, 0.0], ["Mo", 0.7472, 0.0, 0.5], ["Mo", 0.0, 0.7472, 0.5], ["Mo", 0.2528, 0.2528, 0.5], ["P", 0.0, 0.0, 0.0], ["P", 0.3333, 0.6667, 0.5], ["P", 0.6667, 0.3333, 0.5]]}, "notes_on_the_results": {"doubts": ["In HSE06 the program warned of a possible lower state, with a gap or unpaired spins, though true metals can get that warning too. None was searched for.", "The mean Hall coefficient's sign depends on the scattering: r²SCAN's for equal paths is the opposite of that for equal times, and so may be wrong.", "In r²SCAN its bands' parts of the mean Hall coefficient for equal paths nearly cancel, so unequal scattering could change even its sign.", "In r²SCAN its ρλ differs 2.4-fold between directions, so a polycrystal's Hall coefficient can lie far from this mean."]}, "run_times": ["r²SCAN relaxation of the crystal, with a search for lower electronic states, in our DFT code (9 atoms): 212 s on 32 vCPUs (Intel Xeon).", "r²SCAN Fermi sheets at 295 K, with their orbits in a magnetic field, in our DFT code (9 atoms): 681 s on 16 vCPUs (AMD EPYC 9755).", "r²SCAN Fermi sheets at 0 K, with their orbits in a magnetic field, in our DFT code, 2 runs (9 atoms): 18 to 50 s each on 16 vCPUs (AMD EPYC).", "PBEsol Fermi sheets at 295 K, with their orbits in a magnetic field, in our DFT code (9 atoms): 488 s on 16 vCPUs (AMD EPYC 9755).", "LAK Fermi sheets at 295 K, with their orbits in a magnetic field, in our DFT code (9 atoms): 227 s on 16 vCPUs (Intel Xeon).", "HSE06 Fermi sheets at 295 K, with their orbits in a magnetic field, in our DFT code (9 atoms): 389 s on 16 vCPUs (AMD EPYC 9755).", "r²SCAN with spin–orbit coupling Fermi sheets at 295 K, with their orbits in a magnetic field, in our DFT code, in which at least one calculation stopped for want of memory: 230 s on 16 vCPUs (Intel Xeon).", "r²SCAN with spin–orbit coupling Fermi sheets at 295 K, with their orbits in a magnetic field, in our DFT code (9 atoms): 81 s on 16 vCPUs (AMD EPYC).", "r²SCAN with spin–orbit coupling Fermi sheets at 295 K, for the sum over their triangles, in our DFT code (9 atoms): 634 s on 16 vCPUs (Intel Xeon)."]}